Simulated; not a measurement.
{"formula": "LaNi2B2C", "space_group": "I4/mmm", "property": "shifts of the vibrations at Γ with pressure", "method": {"name": "harmonic modes at Γ, from force constants by perturbation theory in r²SCAN, in cells with 2% less and more volume, with the shape and atoms relaxed", "program": "The DFT code, with our own scripts for the modes and their slopes", "known_error": "In our only test on a metal, Sb, the slope was nearly twice the measured one, while in 14 insulators without moments, half of 62 measured slopes, all under 10 cm⁻¹ per GPa, were met within 0.4."}, "notes": ["A Grüneisen parameter is −d ln ν/d ln V, and a slope is that times the frequency over the bulk modulus, both at zero pressure and 0 K.", "In our tests, two codes' Grüneisen parameters differed by up to 0.15 for lines above 170 cm⁻¹, and mostly by up to 0.4 for those from 90 to 150, and none under 90 was compared. For a line near 90 cm⁻¹ that pressure softens fast, they were −5.9 and −4.4.", "In our tests on 20 non-magnetic metals in r²SCAN, 1.5 times the k-points along each axis changed the highest line's Grüneisen parameter by 3% or less in 18, and by 10 and 14% in the other two.", "The k-points can move a metal's low modes far: in our tests a denser mesh raised one by half in one metal, and made a large imaginary one real in another."], "caution": "Some of these results are doubtful; see the notes after them.", "structure": {"cell": {"a": 3.779, "c": 9.775}, "sites": [["La", "2a", 0, 0, 0], ["Ni", "4d", 0, 0.5, 0.25], ["B", "4e", 0, 0, 0.3475], ["C", "2b", 0, 0, 0.5]], "relaxed_in": "r²SCAN", "starting_structure": "a calculated one from the Materials Project"}, "values": {"highest_mode_slope_cm-1_per_GPa": 5.8, "highest_mode_gruneisen_parameter": 0.81, "least_gruneisen_parameter_of_modes_from_50_cm-1": 0.81, "modes": [{"frequency_cm-1": 140, "symmetry": "Eu", "allowed_in": "infrared", "gruneisen_parameter": 1.6, "slope_cm-1_per_GPa": 1.3, "kinetic_energy_and_motion": "Ni 50%, La 48%"}, {"frequency_cm-1": 150, "symmetry": "A2u", "allowed_in": "infrared", "gruneisen_parameter": 2.4, "slope_cm-1_per_GPa": 2.0, "kinetic_energy_and_motion": "La 52%, Ni 32%"}, {"frequency_cm-1": 190, "symmetry": "B1g", "allowed_in": "Raman", "gruneisen_parameter": 1.43, "slope_cm-1_per_GPa": 1.6, "kinetic_energy_and_motion": "Ni 100%"}, {"frequency_cm-1": 209, "symmetry": "Eg", "allowed_in": "Raman", "gruneisen_parameter": 1.75, "slope_cm-1_per_GPa": 2.1, "kinetic_energy_and_motion": "Ni 98%"}, {"frequency_cm-1": 356, "symmetry": "A2u", "allowed_in": "infrared", "gruneisen_parameter": 0.99, "slope_cm-1_per_GPa": 2.0, "kinetic_energy_and_motion": "B 48%, Ni 27%, C 25%; shifts B₂C groups"}, {"frequency_cm-1": 385, "symmetry": "Eu", "allowed_in": "infrared", "gruneisen_parameter": 2.08, "slope_cm-1_per_GPa": 4.6, "kinetic_energy_and_motion": "C 51%, B 38%; shifts B₂C groups"}, {"frequency_cm-1": 454, "symmetry": "Eu", "allowed_in": "infrared", "gruneisen_parameter": 1.08, "slope_cm-1_per_GPa": 2.8, "kinetic_energy_and_motion": "B 52%, C 45%; bends B₂C groups"}, {"frequency_cm-1": 456, "symmetry": "Eg", "allowed_in": "Raman", "gruneisen_parameter": 1.96, "slope_cm-1_per_GPa": 5.2, "kinetic_energy_and_motion": "B 98%; turns B₂C groups"}, {"frequency_cm-1": 845, "symmetry": "A1g", "allowed_in": "Raman", "gruneisen_parameter": 1.04, "slope_cm-1_per_GPa": 5.0, "kinetic_energy_and_motion": "B 100%; stretches B–C symmetrically"}, {"frequency_cm-1": 1257, "symmetry": "A2u", "allowed_in": "infrared", "gruneisen_parameter": 0.81, "slope_cm-1_per_GPa": 5.8, "kinetic_energy_and_motion": "C 65%, B 35%; stretches B–C antisymmetrically"}], "bulk_modulus_GPa": 173, "percent_change_of_axes_for_1_percent_of_volume": {"a": 0.31, "c": 0.38}}, "ground_state": {"method": "r²SCAN", "program": "dft", "energy_above_hull_meV_per_atom": 3, "magnetic_order": "none"}, "notes_on_the_results": {"notes": ["If it's really a metal, free electrons largely hide the infrared lines.", "A separate calculation of its harmonic spectrum, by frozen waves, found no imaginary mode at its own wavevectors."]}, "run_times": {"this_property": ["r²SCAN relaxation in a fixed cell, 7 runs (6 atoms, 1,600 k-points): from 6 s (1 step) to 10 s (3 steps) on 16 vCPUs (Intel Xeon), summing to 53 s.", "r²SCAN DFPT Γ-point phonons with their ground state, 3 runs (6 atoms, 1,600 k-points): 3.5 to 6.5 min each on 16 vCPUs (Intel Xeon), summing to 15 min.", "Together these used 4.2 vCPU-hours."]}}